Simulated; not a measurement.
{"material": "Pd(111) on La₂O₃(0001) (A-type sesquioxide structure)", "family": "metal films on oxides and halides", "design": {"metal": "Pd(111)", "substrate": "La2O3(0001)"}, "interface": "Pd(111) on La₂O₃(0001) (A-type sesquioxide structure)", "metal_structure": "fcc", "model": "A clean film on a clean face, at 0 K. It is strained to a common cell with at least six of its atoms to a layer, and never to a smaller one or a multiple of that, even where the two lattices match, so it usually meets the face at many different sites. The work of adhesion is the work to part them, or twice the metal's surface energy if that is less. The contact angle follows from it by the Young–Dupré equation.", "method": "r²SCAN+rVV10 with PAW at 450 eV, in the DFT code. The learned potential PET-MAD searched for the face's reconstruction and the film's placing, and DFT relaxed the lowest that it found, with the ceramic's lower half held and the film's outer layers rigid. There is no dipole correction. Each material's crystal and surface energy, and an insulator's band edges, were calculated once beforehand, and aren't among this design's timed runs.", "check_against_measurements": {"summary": "The work of adhesion was compared with published wetting, mostly read at second hand (Harding 1970, Ogino 1973, Li 1992, Gladkikh 2015, and others). Nearly all is of liquid drops, whose works were divided by 0.78, the median ratio of the liquids' measured tensions to the calculated surface energies. On 46 pairs, changes were 0.73 J/m² off, against 0.84 for predicting none, but changes of substrate alone were no better than predicting none, and Fe, Co and Ni on silica came out about 1 J/m² too low. So the least change is supported only for a change of metal. A single contact angle, fitted to all pairs, does better, at 0.60. Pairs that reacted in the laboratory were left out, though some are allowed here, such as Ti on MgO. The angle was not scored, and the height and the barrier are unchecked. Three pairs that were found later, on Y₂O₃ and BaTiO₃, were missed by 0.4 to 0.6 J/m², and leave those figures nearly as they are. Only 16 of the listed crystals were compared, so the rest are unchecked, as are films of Sb, Bi and compounds.", "properties": {"work of adhesion": {"bar": "missed, with an error in a change of 0.73 J/m² where at most 0.45 was allowed, and 73% of signs right where 80% were needed", "least_change_taken_as_resolved": "0.8 J/m²"}}, "failed": {"a work of adhesion's change between two substrates": "an error in a change of 0.68 J/m², against a bar of 0.45 and 0.60 for predicting no change"}}, "known_limit": "The work to part is the strained film's, while the metal's surface energy is the unstrained one. The contact angle, the cap on the work of adhesion and any interface energy therefore mix the two, and may be biased where the strain changes the film's area by over 5%, as it does in this cell. The size of that bias wasn't calculated.", "work_of_adhesion_J_per_m2": 1.26, "work_to_part_J_per_m2": 1.26, "work_to_part_before_sides_relax_J_per_m2": 1.57, "work_to_part_by_PET_MAD_J_per_m2": 0.97, "contact_angle_degrees": 110, "metal_surface_energy_J_per_m2": 1.89, "ceramic_surface_energy_mean_of_both_faces_J_per_m2": 0.98, "first_layer_above_highest_ceramic_atom_angstrom": 2.23, "first_layer_to_nearest_ceramic_atom": {"Pd–O": {"least_angstrom": 2.11, "mean_angstrom": 2.9}, "Pd–La": {"least_angstrom": 3.16, "mean_angstrom": 3.33}}, "area_angstrom2": 53.5, "film_principal_strains": [-0.0482, -0.0482], "angle_as_laid_between_film_shortest_in_plane_bond_and_face_shortest_repeat_degrees": 0.0, "k_mesh": [4, 4, 1], "electron_barrier_with_HSE06_edges_eV": 2.95, "ceramic_HSE06_gap_on_its_mesh_eV": 5.29, "barrier_range_over_the_middle_atoms_eV": 0.31, "barrier_definition": "The bulk's HSE06 conduction edge, lined up on the electrostatic potential at the slab's middle atoms, less the slab's r²SCAN+rVV10 Fermi level. The range is the span of those atoms' line-ups. That span is between single sites of a thin, relaxed slab, and isn't the mean's error. In 101 test designs the innermost atoms alone moved the mean by at most about 0.25 eV.", "bulk_HSE06_and_r2SCAN_edges_seconds_on_16_CPUs": 53, "structure_relaxed_by_PET_MAD": {"cell_angstrom": [[7.857, 0.0, 0.0], [-3.929, 6.805, 0.0], [0.0, 0.0, 30.714]], "elements": ["O", "O", "O", "O", "La", "La", "La", "La", "O", "O", "O", "O", "La", "La", "La", "La", "O", "O", "O", "O", "O", "O", "O", "O", "La", "La", "La", "La", "O", "O", "O", "O", "La", "La", "La", "La", "O", "O", "O", "O", "Pd", "Pd", "Pd", "Pd", "Pd", "Pd", "Pd", "Pd", "Pd", "Pd", "Pd", "Pd", "Pd", "Pd", "Pd", "Pd", "Pd", "Pd", "Pd", "Pd", "Pd", "Pd", "Pd", "Pd", "Pd", "Pd", "Pd", "Pd", "Pd", "Pd", "Pd", "Pd", "Pd", "Pd", "Pd", "Pd"], "positions_angstrom": [[0.006, 2.272, 5.5], [-1.959, 5.675, 5.5], [3.934, 2.272, 5.5], [1.97, 5.675, 5.5], [1.982, 1.147, 6.103], [0.018, 4.549, 6.103], [5.91, 1.147, 6.103], [3.946, 4.549, 6.103], [3.91, 6.79, 7.606], [5.874, 3.388, 7.606], [-0.019, 6.79, 7.606], [1.945, 3.388, 7.606], [0.004, 2.271, 9.084], [-1.96, 5.673, 9.084], [3.933, 2.271, 9.084], [1.968, 5.673, 9.084], [1.964, 1.134, 9.743], [-0.0, 4.536, 9.743], [5.893, 1.134, 9.743], [3.929, 4.536, 9.743], [0.002, 2.268, 11.404], [-1.987, 5.659, 11.568], [3.931, 2.293, 11.569], [1.988, 5.661, 11.567], [1.921, 1.16, 12.187], [-0.001, 4.489, 12.188], [5.936, 1.16, 12.189], [3.926, 4.536, 12.316], [7.861, 0.266, 13.616], [6.127, 3.278, 13.615], [3.933, 0.005, 13.983], [1.738, 3.278, 13.612], [0.001, 2.27, 15.097], [-1.93, 5.688, 15.371], [3.932, 2.227, 15.378], [1.931, 5.69, 15.377], [1.925, 1.158, 15.993], [0.001, 4.49, 15.999], [5.94, 1.16, 15.996], [3.93, 4.536, 15.054], [2.595, 8.298, 17.987], [5.244, 3.784, 18.226], [7.866, 8.321, 18.34], [3.938, 6.046, 18.226], [10.488, 3.783, 18.226], [5.279, 8.298, 17.985], [9.179, 6.048, 18.338], [7.865, 3.821, 17.99], [6.554, 6.048, 18.338], [3.941, 9.072, 20.232], [6.568, 4.52, 20.616], [1.34, 9.074, 20.617], [5.24, 6.819, 20.619], [3.94, 4.536, 20.602], [6.541, 9.074, 20.619], [2.64, 6.82, 20.618], [9.17, 4.52, 20.617], [7.868, 6.805, 20.679], [9.181, 3.026, 22.967], [7.871, 5.294, 22.967], [6.562, 3.026, 22.967], [6.562, 7.563, 22.967], [5.252, 5.294, 22.967], [3.942, 3.026, 22.967], [3.942, 7.563, 22.967], [2.633, 5.294, 22.967], [1.323, 7.563, 22.967], [2.633, 8.319, 25.214], [5.252, 3.782, 25.214], [7.871, 8.319, 25.214], [3.942, 6.05, 25.214], [10.49, 3.782, 25.214], [5.252, 8.319, 25.214], [9.181, 6.05, 25.214], [7.871, 3.782, 25.214], [6.562, 6.05, 25.214]]}, "structure_relaxed_by_DFT": {"cell_angstrom": [[7.857, 0.0, 0.0], [-3.929, 6.805, 0.0], [0.0, 0.0, 30.714]], "elements": ["O", "O", "O", "O", "La", "La", "La", "La", "O", "O", "O", "O", "La", "La", "La", "La", "O", "O", "O", "O", "O", "O", "O", "O", "La", "La", "La", "La", "O", "O", "O", "O", "La", "La", "La", "La", "O", "O", "O", "O", "Pd", "Pd", "Pd", "Pd", "Pd", "Pd", "Pd", "Pd", "Pd", "Pd", "Pd", "Pd", "Pd", "Pd", "Pd", "Pd", "Pd", "Pd", "Pd", "Pd", "Pd", "Pd", "Pd", "Pd", "Pd", "Pd", "Pd", "Pd", "Pd", "Pd", "Pd", "Pd", "Pd", "Pd", "Pd", "Pd"], "positions_angstrom": [[0.006, 2.272, 5.5], [-1.959, 5.675, 5.5], [3.934, 2.272, 5.5], [1.97, 5.675, 5.5], [1.982, 1.147, 6.103], [0.018, 4.549, 6.103], [5.91, 1.147, 6.103], [3.946, 4.549, 6.103], [3.91, 6.79, 7.606], [5.874, 3.388, 7.606], [-0.019, 6.79, 7.606], [1.945, 3.388, 7.606], [0.004, 2.271, 9.084], [-1.96, 5.673, 9.084], [3.933, 2.271, 9.084], [1.968, 5.673, 9.084], [1.964, 1.134, 9.743], [0.0, 4.536, 9.743], [5.893, 1.134, 9.743], [3.929, 4.536, 9.743], [0.003, 2.27, 11.457], [-1.98, 5.661, 11.585], [3.932, 2.292, 11.584], [1.986, 5.66, 11.585], [1.943, 1.15, 12.172], [0.003, 4.508, 12.172], [5.92, 1.15, 12.172], [3.932, 4.537, 12.287], [7.862, 0.209, 13.663], [6.078, 3.298, 13.663], [3.934, 0.002, 13.867], [1.788, 3.298, 13.662], [0.004, 2.269, 15.056], [-1.94, 5.683, 15.267], [3.933, 2.245, 15.267], [1.95, 5.683, 15.264], [1.955, 1.143, 15.921], [0.006, 4.521, 15.919], [5.912, 1.142, 15.92], [3.933, 4.536, 15.1], [2.595, 8.3, 17.914], [5.247, 3.785, 18.209], [7.868, 8.32, 18.342], [3.939, 6.049, 18.204], [10.49, 3.786, 18.204], [5.282, 8.301, 17.919], [9.177, 6.052, 18.341], [7.868, 3.824, 17.914], [6.56, 6.052, 18.339], [3.937, 9.079, 20.099], [6.571, 4.519, 20.594], [1.345, 9.077, 20.595], [5.236, 6.832, 20.592], [3.939, 4.541, 20.574], [6.532, 9.077, 20.593], [2.642, 6.831, 20.592], [9.164, 4.518, 20.592], [7.867, 6.809, 20.658], [9.179, 3.027, 22.934], [7.87, 5.295, 22.934], [6.56, 3.027, 22.934], [6.56, 7.563, 22.934], [5.251, 5.295, 22.934], [3.941, 3.027, 22.934], [3.941, 7.563, 22.934], [2.632, 5.295, 22.934], [1.322, 7.563, 22.934], [2.632, 8.319, 25.181], [5.251, 3.783, 25.181], [7.87, 8.319, 25.181], [3.941, 6.051, 25.181], [10.489, 3.783, 25.181], [5.251, 8.319, 25.181], [9.179, 6.051, 25.181], [7.87, 3.783, 25.181], [6.56, 6.051, 25.181]]}, "run_times": ["search of a film's placings with PET-MAD (76 atoms): 55 s on 16 vCPUs (AMD EPYC).", "r²SCAN+rVV10 relaxation of a slab, 5 runs (36 to 76 atoms): 25 to 274 s each on 16 vCPUs (AMD EPYC).", "r²SCAN+rVV10 levels of a slab (76 atoms): 64 s on 16 vCPUs (AMD EPYC)."]}